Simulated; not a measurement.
{"formula": "CrCo3Ni12", "space_group": "P4/mmm", "property": "magnetic ground state among collinear orders", "method": {"name": "r²SCAN", "program": "dft", "known_error": "On metals of V to Ni other than oxides and halides in our tests, it told rightly whether a magnet has a net moment or is an antiferromagnet in 82 of 96, made strong magnets' net moments 14% too large on average, and gave moments to 13 of 22 that have no magnetic order. Its competing phases and elements may have used any of our builds. Put on one zero, their energies agreed within 0.13 meV per atom in nine of ten, but about one magnetic run in fifty ended in another state."}, "notes": ["The moments are spins alone, and a site's is that within a sphere whose radius is about 0.4 of its atom's shortest bond.", "A label such as Co1 counts that element's sites, in the structure's order.", "Moments that are too large can reverse the polarisation's sign, as they do in iron.", "r²SCAN puts the magnetic metals Cr, Fe and Co too low in energy beside many of their compounds, so one that has been made can seem unstable, most of all where that element is among its competing phases.", "In our tests r²SCAN made most magnetic metals' net moments too large, a few by over half. A weak moment can be several times too large, and even a large one may not be real."], "caution": "Some of these results are doubtful; see the notes after them.", "values": {"magnetic_order": "ferromagnetic", "kind_of_order_is_decided_in_this_method": true, "net_moment_μB_per_formula_unit": 16.94, "magnetisation_T": 1.15, "site_moments_μB": {"Cr": 2.65, "Co1": 2.09, "Co2": 2.06, "Ni1": 0.66, "Ni2": 0.75, "Ni3": 0.83, "Ni4": 0.7, "Ni5": 0.78}, "spin_polarisation_at_fermi_level_percent": -33, "list_of_orders": [{"order": "parallel spins", "energy_meV_per_magnetic_atom": 0}, {"order": "Co opposed to Cr (spins opposed in none of the Cr–Cr pairs at 3.49 Å, none of the Co1–Co2 pairs at 3.50 Å and all of the Co2–Cr pairs at 3.57 Å)", "energy_meV_per_magnetic_atom": 11.4}, {"order": "spins opposed in none of the Cr–Cr pairs at 3.49 Å, half of the Co1–Co2 pairs at 3.50 Å and half of the Co2–Cr pairs at 3.57 Å", "energy_meV_per_magnetic_atom": 30}, {"order": "spins opposed in all of the Cr–Cr pairs at 3.49 Å, none of the Co1–Co2 pairs at 3.50 Å and none of the Co2–Cr pairs at 3.57 Å", "energy_meV_per_magnetic_atom": 48}]}, "structure": {"cell": {"a": 3.491, "c": 14.123}, "sites": [["Cr", "1a", 0, 0, 0], ["Co", "1b", 0, 0, 0.5], ["Co", "2g", 0, 0, 0.2524], ["Ni", "1c", 0.5, 0.5, 0], ["Ni", "1d", 0.5, 0.5, 0.5], ["Ni", "2h", 0.5, 0.5, 0.2518], ["Ni", "4i", 0, 0.5, 0.1287], ["Ni", "4i", 0, 0.5, 0.3761]], "relaxed_in": "r²SCAN", "starting_structure": "a calculated one from the Alexandria database"}, "ground_state": {"method": "r²SCAN", "program": "dft", "energy_above_hull_meV_per_atom": 31}, "notes_on_the_results": {"notes": ["By their coarse meshes of k-points, the list's energies can be several meV off.", "The polarisation is averaged over about 0.1 eV, and is negative since it favours the minority spin.", "This is the lowest state found from 15 collinear starts. The list's distances and energies, per Cr or Co or Ni atom, are from rougher runs with fewer k-points, on the structure relaxed from parallel spins. With the two compared states relaxed and with the full k-points, the best other state lies 10.9 meV per Cr or Co or Ni atom higher. The list leaves out further states, from +39 up."]}}